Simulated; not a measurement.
{"formula": "Ca3Pd2Pt", "space_group": "Cmmm", "property": "plasma frequency and Fermi velocity", "method": {"name": "r²SCAN", "program": "The DFT code and BoltzTraP2 26.3.1", "known_error": "In our tests on 28 metals, its plasma frequencies missed the measured ones by 13% in the median and were mostly too high, most of all in the magnets Fe and FeSn, at 1.7 and 2.6 times the measured."}, "notes": ["BoltzTraP2 interpolated the bands from 6942 irreducible k-points. The sums over the Fermi surface are at 300 K, without spin–orbit coupling. The plasma frequency is Drude's, unscreened. All electrons are taken to have one mean free path λ, which isn't calculated. Correlations that make electrons heavier are left out."], "values": {"plasma_frequency_eV": 3.61, "rms_fermi_velocity_1e5_m_per_s": 6.05, "resistivity_times_mean_free_path_1e-16_ohm_m2": 24.8, "lowest_plasma_frequency_eV": 3.58, "highest_plasma_frequency_eV": 3.65, "resistivity_times_mean_free_path_along_best_axis_1e-16_ohm_m2": 22.6, "resistivity_times_mean_free_path_along_worst_axis_1e-16_ohm_m2": 26.3}, "structure": {"cell": {"a": 4.941, "b": 14.832, "c": 6.959}, "sites": [["Ca", "4k", 0, 0, 0.2523], ["Ca", "8n", 0, 0.3316, 0.2551], ["Pd", "2b", 0.5, 0, 0], ["Pd", "2c", 0.5, 0, 0.5], ["Pd", "4i", 0, 0.1664, 0], ["Pt", "4j", 0, 0.1636, 0.5]], "relaxed_in": "r²SCAN", "starting_structure": "a calculated one from the Alexandria database"}, "ground_state": {"method": "r²SCAN", "program": "dft", "energy_above_hull_meV_per_atom": 21, "magnetic_order": "none"}, "notes_on_the_results": {"notes": ["The plasma frequency is 3.65 eV along c, 3.59 along a and 3.58 along b, with a root mean square of 3.61. On their own k-mesh, these sums have 0.29 states per eV and atom at the Fermi level.", "The resistivity times λ is 22.6 × 10⁻¹⁶ Ω m² along c, 26.0 along b and 26.3 along a, with a harmonic mean of 24.8."]}, "run_times": {"this_property": ["r²SCAN single point with band energies, 19 runs (12 atoms, 200 k-points): from 13 s (bands at 70 k-points) to 40 s (bands at 991 k-points) on 16 vCPUs (AMD EPYC), summing to 9.3 min.", "BoltzTraP2, band interpolation and Boltzmann transport, 5 runs (12 atoms, 7 bands): from 8 s (70 irreducible k-points) to 43 s (2,498 irreducible k-points) on 4 vCPUs (AMD EPYC), summing to 80 s.", "BoltzTraP2, band interpolation and Boltzmann transport (12 atoms, 7 bands, 6,942 irreducible k-points): 2.5 min on 32 vCPUs (AMD EPYC).", "Together these used 3.9 vCPU-hours."]}}